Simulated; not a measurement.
{"series": "Ions by the loss of O from POFₙ, in the gas", "what_changes": "the number of F ligands, n", "about": "These values are gathered from the members' own records, and the series may have further members that aren't given here. A pair of members is compared in the methods that have both. The methods disagree on it if two put it in opposite orders, each by more than any stated margin, and it's otherwise too close to tell if one is within that margin. Signs are counted likewise. A percentage is null where the mean size is within the margin. Agreement between methods doesn't show that they're right.", "quantities": [{"quantity": "the threshold at 0 K of dissociative attachment, with the electron on what is lost, in eV", "methods_and_checks": ["A threshold is the least energy that an electron has to bring for the parts at rest, with no barrier or resonance calculated, and a negative one means that the step gives out energy. Single points in PySCF, in a triple-zeta basis with diffuse functions (quadruple zeta for CCSD(T)), on ωB97X-D3(BJ) structures, with a shared spin–orbit shift and, unless the value is vertical, zero-point energy. A member may never have been made. Each ion has the lowest form that any start reached. Other isomers weren't searched for, and may lie lower. Thresholds of attachment aren't checked against measurements."], "members": [{"member": "e⁻ + PO → P + O⁻", "ωB97M-V": 4.76, "PBE0-D3(BJ)": 4.58, "r²SCAN-D4": 4.6, "B2GP-PLYP-D3(BJ)": 4.67, "CCSD(T)": 4.6}, {"member": "e⁻ + POF → PF + O⁻", "ωB97M-V": 5.68, "PBE0-D3(BJ)": 5.4, "r²SCAN-D4": 5.42, "B2GP-PLYP-D3(BJ)": 5.55, "CCSD(T)": 5.62}, {"member": "e⁻ + POF2 → PF2 + O⁻", "ωB97M-V": 3.57, "PBE0-D3(BJ)": 3.69, "r²SCAN-D4": 3.83, "B2GP-PLYP-D3(BJ)": 3.68, "CCSD(T)": 3.71}, {"member": "e⁻ + POF3 → PF3 + O⁻", "ωB97M-V": 3.97, "PBE0-D3(BJ)": 4.11, "r²SCAN-D4": 4.19, "B2GP-PLYP-D3(BJ)": 4.13, "CCSD(T)": 4.19}], "agreement": {"margin": 0.05, "all methods": {"on_each_member's_sign": {"agree": 4, "disagree": 0}, "on_each_pair's_order": {"agree": 6, "disagree": 0}}, "PBE0-D3(BJ) against ωB97M-V": {"on_each_member's_sign": {"agree": 4, "disagree": 0}, "on_each_pair's_order": {"agree": 6, "disagree": 0}, "mean_difference": -0.05, "mean_absolute_difference_as_percent_of_the_mean_size": 4.0, "mean_absolute_difference_in_changes_between_members_as_percent_of_their_mean_size": 21.9}, "r²SCAN-D4 against ωB97M-V": {"on_each_member's_sign": {"agree": 4, "disagree": 0}, "on_each_pair's_order": {"agree": 6, "disagree": 0}, "mean_difference": 0.015, "mean_absolute_difference_as_percent_of_the_mean_size": 5.0, "mean_absolute_difference_in_changes_between_members_as_percent_of_their_mean_size": 27.2}, "B2GP-PLYP-D3(BJ) against ωB97M-V": {"on_each_member's_sign": {"agree": 4, "disagree": 0}, "on_each_pair's_order": {"agree": 6, "disagree": 0}, "mean_difference": 0.0125, "mean_absolute_difference_as_percent_of_the_mean_size": 2.7, "mean_absolute_difference_in_changes_between_members_as_percent_of_their_mean_size": 15.0}, "CCSD(T) against ωB97M-V": {"on_each_member's_sign": {"agree": 4, "disagree": 0}, "on_each_pair's_order": {"agree": 6, "disagree": 0}, "mean_difference": 0.035, "mean_absolute_difference_as_percent_of_the_mean_size": 3.2, "mean_absolute_difference_in_changes_between_members_as_percent_of_their_mean_size": 18.8}}}, {"quantity": "the threshold at 0 K of dissociative ionisation, in eV", "methods_and_checks": ["A threshold is the least energy that an electron has to bring for the parts at rest, with no barrier or resonance calculated, and a negative one means that the step gives out energy. Single points in PySCF, in a triple-zeta basis with diffuse functions (quadruple zeta for CCSD(T)), on ωB97X-D3(BJ) structures, with a shared spin–orbit shift and, unless the value is vertical, zero-point energy. A member may never have been made. Each ion has the lowest form that any start reached. Other isomers weren't searched for, and may lie lower. The check that follows covers only the members that are marked as within it. On 16 measured thresholds of dissociative ionisation (of halomethanes, three hydrides and three carbonyls), ωB97M-V is off by a mean of 0.25 eV (2.1%), which passes the limit of 3% that was set beforehand, as do its trends."], "members": [{"member": "e⁻ + PO → P⁺ + O + 2 e⁻", "ωB97M-V": 16.48, "PBE0-D3(BJ)": 16.46, "r²SCAN-D4": 16.7, "B2GP-PLYP-D3(BJ)": 16.39, "CCSD(T)": 16.48}, {"member": "e⁻ + POF2 → PF2⁺ + O + 2 e⁻", "ωB97M-V": 13.77, "PBE0-D3(BJ)": 14.08, "r²SCAN-D4": 14.35, "B2GP-PLYP-D3(BJ)": 13.93, "CCSD(T)": 13.92}, {"member": "e⁻ + POF3 → PF3⁺ + O + 2 e⁻", "ωB97M-V": 16.83, "PBE0-D3(BJ)": 16.66, "r²SCAN-D4": 16.7, "B2GP-PLYP-D3(BJ)": 16.76, "CCSD(T)": 16.92}], "agreement": {"margin": 0.05, "all methods": {"on_each_member's_sign": {"agree": 3, "disagree": 0}, "on_each_pair's_order": {"agree": 2, "disagree": 0, "too_close_to_tell": 1}}, "PBE0-D3(BJ) against ωB97M-V": {"on_each_member's_sign": {"agree": 3, "disagree": 0}, "on_each_pair's_order": {"agree": 3, "disagree": 0}, "mean_difference": 0.04, "mean_absolute_difference_as_percent_of_the_mean_size": 1.1, "mean_absolute_difference_in_changes_between_members_as_percent_of_their_mean_size": 15.7}, "r²SCAN-D4 against ωB97M-V": {"on_each_member's_sign": {"agree": 3, "disagree": 0}, "on_each_pair's_order": {"agree": 2, "disagree": 0, "too_close_to_tell": 1}, "mean_difference": 0.223, "mean_absolute_difference_as_percent_of_the_mean_size": 2.0, "mean_absolute_difference_in_changes_between_members_as_percent_of_their_mean_size": 23.2}, "B2GP-PLYP-D3(BJ) against ωB97M-V": {"on_each_member's_sign": {"agree": 3, "disagree": 0}, "on_each_pair's_order": {"agree": 3, "disagree": 0}, "mean_difference": 0.0, "mean_absolute_difference_as_percent_of_the_mean_size": 0.7, "mean_absolute_difference_in_changes_between_members_as_percent_of_their_mean_size": 8.2}, "CCSD(T) against ωB97M-V": {"on_each_member's_sign": {"agree": 3, "disagree": 0}, "on_each_pair's_order": {"agree": 3, "disagree": 0}, "mean_difference": 0.08, "mean_absolute_difference_as_percent_of_the_mean_size": 0.5, "mean_absolute_difference_in_changes_between_members_as_percent_of_their_mean_size": 4.9}}}, {"quantity": "the threshold at 0 K of dissociative attachment, with the electron on what remains, in eV", "methods_and_checks": ["A threshold is the least energy that an electron has to bring for the parts at rest, with no barrier or resonance calculated, and a negative one means that the step gives out energy. Single points in PySCF, in a triple-zeta basis with diffuse functions (quadruple zeta for CCSD(T)), on ωB97X-D3(BJ) structures, with a shared spin–orbit shift and, unless the value is vertical, zero-point energy. A member may never have been made. Each ion has the lowest form that any start reached. Other isomers weren't searched for, and may lie lower. Thresholds of attachment aren't checked against measurements."], "members": [{"member": "e⁻ + PO → P⁻ + O", "ωB97M-V": 5.45, "PBE0-D3(BJ)": 5.18, "r²SCAN-D4": 5.32, "B2GP-PLYP-D3(BJ)": 5.38, "CCSD(T)": 5.31}, {"member": "e⁻ + POF2 → PF2⁻ + O", "ωB97M-V": 4.27, "PBE0-D3(BJ)": 4.42, "r²SCAN-D4": 4.74, "B2GP-PLYP-D3(BJ)": 4.41, "CCSD(T)": 4.37}, {"member": "e⁻ + POF3 → PF3⁻ + O", "ωB97M-V": 5.8, "PBE0-D3(BJ)": 5.68, "r²SCAN-D4": 5.85, "B2GP-PLYP-D3(BJ)": 5.84, "CCSD(T)": 6.03}], "agreement": {"margin": 0.05, "all methods": {"on_each_member's_sign": {"agree": 3, "disagree": 0}, "on_each_pair's_order": {"agree": 3, "disagree": 0}}, "PBE0-D3(BJ) against ωB97M-V": {"on_each_member's_sign": {"agree": 3, "disagree": 0}, "on_each_pair's_order": {"agree": 3, "disagree": 0}, "mean_difference": -0.08, "mean_absolute_difference_as_percent_of_the_mean_size": 3.5, "mean_absolute_difference_in_changes_between_members_as_percent_of_their_mean_size": 27.5}, "r²SCAN-D4 against ωB97M-V": {"on_each_member's_sign": {"agree": 3, "disagree": 0}, "on_each_pair's_order": {"agree": 3, "disagree": 0}, "mean_difference": 0.13, "mean_absolute_difference_as_percent_of_the_mean_size": 4.2, "mean_absolute_difference_in_changes_between_members_as_percent_of_their_mean_size": 39.2}, "B2GP-PLYP-D3(BJ) against ωB97M-V": {"on_each_member's_sign": {"agree": 3, "disagree": 0}, "on_each_pair's_order": {"agree": 3, "disagree": 0}, "mean_difference": 0.0367, "mean_absolute_difference_as_percent_of_the_mean_size": 1.6, "mean_absolute_difference_in_changes_between_members_as_percent_of_their_mean_size": 13.7}, "CCSD(T) against ωB97M-V": {"on_each_member's_sign": {"agree": 3, "disagree": 0}, "on_each_pair's_order": {"agree": 3, "disagree": 0}, "mean_difference": 0.0633, "mean_absolute_difference_as_percent_of_the_mean_size": 3.0, "mean_absolute_difference_in_changes_between_members_as_percent_of_their_mean_size": 24.2}}}]}